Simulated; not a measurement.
{"formula": "UO2", "space_group": "Fm-3m", "property": "the elastic constants, and the bulk, shear and Young's moduli", "method": {"name": "small strains, starting from the crystal as relaxed in r²SCAN+D4", "program": "our DFT code", "run_in": "r²SCAN+D4", "as_run": ["Our DFT code strained the relaxed crystal, in r²SCAN+D4."], "in_general": "The cell is strained slightly along each independent direction, its atoms are relaxed, and the elastic constants are read from the stresses, in the ground state's own method and magnetic order. The moduli are Hill's means for a dense polycrystal at 0 K. They say how a perfect crystal gives at first, and nothing of when it yields or breaks. Our DFT code, VASP or ABINIT gives the forces and stresses, and our own scripts fit the constants to them. Outside our DFT code they also relax the atoms, and they correct VASP's stress for its cutoff.", "caveats": ["A shear can turn the partly filled f orbitals, and so soften the crystal far more here than it really does, or even make it seem unstable."]}, "notes": ["Our DFT code strained the relaxed crystal, in r²SCAN+D4.", "A shear can turn the partly filled f orbitals, and so soften the crystal far more here than it really does, or even make it seem unstable."], "values": {"bulk_modulus_in_GPa": 203, "shear_modulus_in_GPa": 88, "Young's_modulus_in_GPa": 231}, "structure": {"cell": {"a": 5.457}, "sites": [["U", "4a", 0, 0, 0], ["O", "8c", 0.25, 0.25, 0.25]], "relaxed_in": "r²SCAN+D4", "starting_structure": "a measured one from the Crystallography Open Database"}, "notes_on_the_results": {"notes": ["Elastic constants in GPa (atoms relaxed under strains of about 1%, averaged over magnetic domains): C₁₁ = 375, C₁₂ = 116, C₄₄ = 68.2.", "A polycrystal, by Hill's mean: bulk modulus 203 GPa, shear modulus 88.3 GPa, Young's modulus 231 GPa, Poisson's ratio 0.31.", "A scan of these strained cells with the program dftd4 found no sharp step in D4."]}, "run_times": {"this_calculation": ["Our DFT code, r²SCAN+D4 relaxation in a fixed cell for the elastic constants, 9 runs (6 atoms, 3,240 k-points, spin-polarised): from 53 s (1 step) to 13 min (3 steps) on 16 vCPUs, summing to 35 min.", "dftd4, D4 dispersion coefficients under strain (6 atoms): 1 s on 4 vCPUs (AMD EPYC).", "Together these used 9.3 vCPU-hours."]}}